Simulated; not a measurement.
{"formula": "Co2PtS4", "space_group": "Fd-3m", "property": "lattice thermal conductivity", "of": {"temperature_K": 600}, "method": {"name": "the phonons' Boltzmann equation with three-phonon, four-phonon and isotope scattering but none by electrons, and wave-like tunnelling between branches, on forces from r²SCAN", "program": "The DFT code, phono3py 4.13 and FourPhonon 1.3, with our own scripts for the force constants", "known_error": "In our test on six metals, against the lattice's part in published calculations that have the electrons' scattering, three came within 15% and three were about 2 to 4 times too high, and four carbides and nitrides that we checked for their high values were 4 to 9 times too high."}, "notes": ["The crystal is taken as perfectly ordered, and any mixing of its elements on one kind of site, as in a solid solution, would usually lower the conductivity, and greatly if their masses differ widely.", "The conductivity is a mean over directions, for the perfect lattice as it is at 0 K, whether or not that survives to this temperature.", "The force constants were fitted to the forces in 44 randomly displaced supercells, without the long-range forces of Born charges, which need a gap.", "In r²SCAN the crystal has no gap, or one of under 0.1 eV. Heat that electrons carry, which is most of a good metal's, is left out, and so is their scattering of phonons. In our test, InAs, InSb and black phosphorus, whose calculated gaps are under 0.1 eV, came within 13% of their measured conductivities. Cu, TiC and θ-TaN came within 15% of the lattice's part in published calculations that have that scattering, but W was 4 times as high. Al was about 2 to 3.5 times as high as published even without it. TiN, HfN, TaC and NbC, which were checked for their high values, were 4 to 9 times as high as published lattice parts.", "The strongest bonds set the cubic forces' share, which says little of a loosely held atom.", "The carriers' medians are weighted by the heat that each mode carries, and that of the free path needn't be the product of the other two. These medians follow whichever modes still carry the heat, so more scattering can raise them.", "Branches are counted from the lowest at each wavevector.", "The phonons' mesh has 729 wavevectors, and a listed mode's share of the heat is that of all its equivalent wavevectors together. The modes nearest Γ also stand for the longer waves that the mesh misses, so their shares, and those of the lowest frequencies, depend on the mesh.", "Tunnelling between branches is in the conductivity, and is left out of the shares of the heat and of the medians.", "The heat capacity and the diffusivity too are the vibrations' alone.", "The supercells' electrons are smeared by 0.2 eV, which weakens any anomaly that comes from the Fermi surface.", "Wavevectors q are in the reciprocal axes of the conventional cell.", "The values leave out spin–orbit coupling."], "caution": "Some of these results are doubtful; see the notes after them.", "structure": {"origin_choice": 2, "cell": {"a": 9.507}, "sites": [["Co", "16c", 0, 0, 0], ["Pt", "8b", 0.375, 0.375, 0.375], ["S", "32e", 0.2356, 0.2356, 0.2356]], "relaxed_in": "r²SCAN", "starting_structure": "a guess, made by putting other elements into another crystal's structure, and relaxing or resizing it with learned potentials"}, "values": {"conductivity_W_per_m_K": 5.9, "isotopically_pure_conductivity_W_per_m_K": 6.0, "conductivity_in_100_nm_grains_W_per_m_K": 4.0, "frequency_below_which_heat_is_carried_in_100_nm_grains_cm-1": {"50%": 67, "90%": 214}, "percent_of_heat_by_the_lowest_three_branches_in_100_nm_grains": 63, "lattice_thermal_diffusivity_mm2_per_s": 2.3, "isochoric_heat_capacity_MJ_per_m3_K": 2.61, "heat_carriers": {"median_free_path_nm": 38, "median_speed_km_per_s": 2.4, "median_lifetime_ps": 13, "percent_of_heat_capacity_that_carries_half_the_heat": 1.1}, "frequency_below_which_heat_is_carried_cm-1": {"50%": 54, "90%": 195}, "percent_of_heat_by_frequency_cm-1": {"0 to 25": 13, "25 to 50": 34, "50 to 75": 24, "75 to 100": 7, "100 to 125": 2, "125 to 150": 3, "150 to 175": 5, "175 to 200": 5, "200 to 225": 3, "225 to 250": 1, "over 250": 4}, "percent_of_heat_by_branch": {"1": 25, "2": 27, "3": 23, "4": 1, "5": 1, "6": 0, "7 to 42": 23}, "modes_that_carry_the_most_heat": [{"branch": 3, "at": "q = (1/9, 1/9, 1/9)", "equivalent_wavevectors": 8, "frequency_cm-1": 36, "speed_km_per_s": 5.1, "lifetime_ps": 45, "percent_of_heat": 8.0}, {"branch": 3, "at": "q = (2/9, 0, 0)", "equivalent_wavevectors": 6, "frequency_cm-1": 39, "speed_km_per_s": 4.9, "lifetime_ps": 45, "percent_of_heat": 5.1}, {"branch": 3, "at": "q = (1/3, 1/9, 1/9)", "equivalent_wavevectors": 24, "frequency_cm-1": 63, "speed_km_per_s": 4.1, "lifetime_ps": 13, "percent_of_heat": 3.2}, {"branch": 1, "at": "q = (1/9, 1/9, 1/9)", "equivalent_wavevectors": 8, "frequency_cm-1": 15, "speed_km_per_s": 2.2, "lifetime_ps": 100, "percent_of_heat": 3.2}, {"branch": 2, "at": "q = (1/9, 1/9, 1/9)", "equivalent_wavevectors": 8, "frequency_cm-1": 15, "speed_km_per_s": 2.2, "lifetime_ps": 100, "percent_of_heat": 3.2}, {"branch": 1, "at": "q = (1/3, 1/9, 1/9)", "equivalent_wavevectors": 24, "frequency_cm-1": 31, "speed_km_per_s": 2.6, "lifetime_ps": 28, "percent_of_heat": 2.7}, {"branch": 2, "at": "q = (2/9, 0, 0)", "equivalent_wavevectors": 6, "frequency_cm-1": 20, "speed_km_per_s": 2.5, "lifetime_ps": 88, "percent_of_heat": 2.6}, {"branch": 1, "at": "q = (2/9, 0, 0)", "equivalent_wavevectors": 6, "frequency_cm-1": 20, "speed_km_per_s": 2.5, "lifetime_ps": 88, "percent_of_heat": 2.6}], "heat_capacity_weighted_anharmonic_linewidth_percent_of_frequency": 1.5, "cubic_forces_at_classical_thermal_displacements_percent_of_harmonic": 25, "four_phonon_percent_of_heat_carrying_phonons_scattering": 7, "tunnelling_percent_of_conductivity": 6}, "ground_state": {"method": "r²SCAN", "program": "dft", "energy_above_hull_meV_per_atom": 73, "magnetic_order": "none"}, "notes_on_the_results": {"notes": ["Its phonons live so long that scattering by electrons, which is left out, may well dominate. So the conductivity may be several times too high, and fall too fast with temperature.", "The conductivity would be 8% higher without four-phonon scattering, and unchanged in the relaxation-time approximation.", "Our own correction for the longest sound waves, which phono3py's mesh samples poorly, gives 11% of the conductivity.", "The grains' walls are taken to scatter every phonon. The conductivity in grains includes 0.33 W/(m K) of tunnelling, which was calculated again with the walls' scattering added to the modes' widths.", "Tunnelling isn't calculated again for the mean values without four-phonon scattering and with one isotope of each element, but is held at 0.34 W/(m K).", "By the fitted force constants, the lowest optical mode at Γ is 91 cm⁻¹, with 95% of its kinetic energy on Pt; and the lowest mode of the waves that double the cell, at L, is 57 cm⁻¹, moving the atoms mostly across the wavevector, with 49% of its kinetic energy on Pt, 28% on S and 23% on Co. A mode can be low because its atoms are heavy, so these shares needn't show which atom is held most loosely.", "A separate calculation of its harmonic spectrum, by frozen waves, found no imaginary mode at its own wavevectors."]}, "run_times": {"this_property": ["Drawing of randomly displaced supercells: 1 s on 4 vCPUs (AMD EPYC).", "r²SCAN single point, 48 runs: from 19 s (42 atoms, 36 k-points) to 67 s (70 atoms, 36 k-points) on 16 vCPUs (AMD EPYC), summing to 30 min.", "phono3py and FourPhonon, phonon Boltzmann transport with three-phonon scattering and randomly sampled four-phonon processes, after a fit of force constants to given forces (14 atoms, 729 three-phonon q-points): 97 s on 16 vCPUs (AMD EPYC).", "Together these used 8.5 vCPU-hours."]}}